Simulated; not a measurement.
{"formula": "Ti6NiIn2", "space_group": "P-62m", "property": "electric field gradients and quadrupole couplings", "method": {"name": "r²SCAN", "program": "our DFT code", "known_error": "In our tests on 74 crystals, none a known magnet or with a U, 83 quadrupole couplings lay typically 10% from the measured ones, but small ones can be far off, and in four salts with nearly degenerate d orbitals Fe's Mössbauer splittings were mostly 1.6 to 3 times too large."}, "notes": ["The gradients are for atoms at rest. Vzz is the tensor's principal value of largest size. A coupling is the size of eQVzz/h, for the isotope's tabulated quadrupole moment Q (Stone, IAEA, INDC(NDS)-0833, 2021). A site's number counts its element's sites in the structure's order.", "Spin–orbit coupling is left out, which can move the gradients at and beside In. In our tests it moved some heavy elements' by next to nothing, and Bi's in Bi₂Se₃ by over half.", "The gradient at Ni is less sure than the known error says. In our repeats of gradients over 0.3 × 10²¹ V/m² that passed our other checks, our DFT code's and VASP's sizes differed by over a quarter at 17 of 48 sites of Ni and 12 of 44 of Ir, against 4% of all others.", "The remaining notes are on the crystal's structure and ground state.", "r²SCAN can give a metal moments that are too large, or that the real one lacks, and can choose the wrong order."], "caution": "Some of these results are doubtful; see the notes after them.", "structure": {"cell": {"a": 7.612, "c": 3.182}, "sites": [["Ti", "3f", 0.3772, 0, 0], ["Ti", "3g", 0.7559, 0, 0.5], ["Ni", "1a", 0, 0, 0], ["In", "2d", "1/3", "2/3", 0.5]], "relaxed_in": "r²SCAN", "starting_structure": "a guess, made by putting other elements into a known structure and scaling its cell"}, "values": {"sites": {"Ti1": {"Vzz_1e21_V_per_m2": 4.14, "asymmetry": 0.97, "isotope": "49Ti", "quadrupole_coupling_size_MHz": 24.7, "highest_NQR_line_MHz": 4.77}, "Ti2": {"Vzz_1e21_V_per_m2": 0.94, "asymmetry": 0.52, "isotope": "49Ti", "quadrupole_coupling_size_MHz": 5.61, "highest_NQR_line_MHz": 1.17}, "Ni": {"Vzz_1e21_V_per_m2": 8.63, "asymmetry": 0.04, "isotope": "61Ni", "quadrupole_coupling_size_MHz": 33.8, "highest_NQR_line_MHz": 16.9}, "In": {"Vzz_1e21_V_per_m2": 16.5, "asymmetry": 0.03, "Vzz_axis": "along c (towards a neighbouring In)", "isotope": "115In", "quadrupole_coupling_size_MHz": 309, "highest_NQR_line_MHz": 51.4}}}, "ground_state": {"method": "r²SCAN", "program": "our DFT code", "energy_above_hull_meV_per_atom": 37, "magnetic_order": "antiferromagnetic"}, "notes_on_the_results": {"notes": ["By Löwdin's projections, In's p orbital along the axis of Vzz holds 0.77 electrons, and the two across it 1.04 each on average. These counts move charge from anions to cations, so they compare only between sites with like neighbours, and to about 0.03 electron. In our tests such counts followed large changes of a gradient, but not always those of about 10%.", "At Ti1, Ti2 and Ni, a coarser mesh of k-points may change the gradient by up to a quarter, or by 0.04 × 10²¹ V/m² where it is small.", "The gradients are those of the magnetic state, whose order, uneven filling of the orbitals or slight distortion can give a site a gradient or an asymmetry that the structure's symmetry forbids. Where it makes a site's atoms differ, the largest is given. Vzz runs from −3.61 to +4.14 at Ti1 and from +0.65 to +0.94 at Ti2. An NQR line leaves out the hyperfine field of that order, which would split it.", "Where the asymmetry is near 1, Vzz's sign and axis say little.", "The remaining notes are on the crystal's structure and ground state.", "In its magnetic order, a distortion shifts atoms by up to 0.01 Å, which is averaged out in the structure that is given."]}, "run_times": {"this_property": ["Our DFT code, r²SCAN single point with electric field gradients, 2 runs (18 atoms, spin-polarised): 60 s (288 k-points) and 2.4 min (600 k-points) on 16 vCPUs (AMD EPYC).", "Our DFT code, r²SCAN single point (18 atoms, 288 k-points, spin-polarised): 60 s on 16 vCPUs (AMD EPYC).", "Together these used 71 vCPU-minutes."]}}